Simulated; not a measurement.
{"formula": "Sc2SnN", "space_group": "R-3m", "property": "plasma frequency and Fermi velocity", "method": {"name": "r²SCAN", "program": "The DFT code and BoltzTraP2 26.3.1", "known_error": "In our tests on 28 metals, its plasma frequencies missed the measured ones by 13% in the median and were mostly too high, most of all in the magnets Fe and FeSn, at 1.7 and 2.6 times the measured."}, "notes": ["BoltzTraP2 interpolated the bands from 319 irreducible k-points. The sums over the Fermi surface are at 300 K, without spin–orbit coupling. The plasma frequency is Drude's, unscreened. All electrons are taken to have one mean free path λ, which isn't calculated. Correlations that make electrons heavier are left out."], "values": {"plasma_frequency_eV": 3.82, "rms_fermi_velocity_1e5_m_per_s": 5.93, "resistivity_times_mean_free_path_1e-16_ohm_m2": 20.9, "lowest_plasma_frequency_eV": 1.87, "highest_plasma_frequency_eV": 4.48, "resistivity_times_mean_free_path_along_best_axis_1e-16_ohm_m2": 15.5, "resistivity_times_mean_free_path_along_worst_axis_1e-16_ohm_m2": 70.0}, "structure": {"cell": {"a": 3.299, "c": 21.624}, "sites": [["Sc", "6c", 0, 0, 0.2211], ["Sn", "3a", 0, 0, 0], ["N", "3b", 0, 0, 0.5]], "relaxed_in": "r²SCAN", "starting_structure": "a calculated one from the Alexandria database"}, "ground_state": {"method": "r²SCAN", "program": "dft", "energy_above_hull_meV_per_atom": 48, "magnetic_order": "none"}, "notes_on_the_results": {"notes": ["The plasma frequency is 4.48 eV in the ab plane and 1.87 along c, with a root mean square of 3.82. On their own k-mesh, these sums have 0.27 states per eV and atom at the Fermi level.", "The resistivity times λ is 15.5 × 10⁻¹⁶ Ω m² in the ab plane and 70.0 along c, with a harmonic mean of 20.9.", "The remaining notes are on the crystal's structure and ground state.", "Another structure of this formula, one from OQMD in space group P6_3/mmc, lies 18 meV per atom below the crystal."]}, "run_times": {"this_property": ["r²SCAN single point with band energies, 3 runs (4 atoms, 722 k-points): from 8 s (bands at 132 k-points) to 15 s (bands at 320 k-points) on 4 vCPUs (AMD EPYC), summing to 34 s.", "BoltzTraP2, band interpolation and Boltzmann transport, 2 runs (4 atoms, 3 bands): 6 s (132 irreducible k-points) and 6 s (319 irreducible k-points) on 4 vCPUs (Intel Xeon).", "Together these used 3.1 vCPU-minutes."]}}